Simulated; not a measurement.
{"material": "amorphous Zr₀.₈Si₀.₂O₁.₇₁N₀.₁₉ on 4H-SiC", "family": "amorphous insulators on GaN and silicon carbide", "design": {"channel": "4H-SiC", "host": "Zr", "guest": "Si", "share": 0.2, "nitrogen": 0.1}, "what": "one periodic stack of amorphous Zr₀.₈Si₀.₂O₁.₇₁N₀.₁₉ and 4H-SiC(0001), with two interfaces", "formula": "Zr28C120H24N8O70Si127", "method": "Quenched from the melt with the learned potential PET-MAD, and partly relaxed in r²SCAN with the channel's inner planes held. The barriers use this stack's line-up, HSE06 edges for the channel, and dielectric-dependent PBE0 edges for the vibrating glass. The channel is two mirrored halves, whose backs are capped with hydrogen and face each other across a gap.", "check_against_measurements": {"summary": "Barriers for holes were compared with 18 photoemission values from three groups, mostly of simple oxides on GaN. A change of insulator within one group's values was 0.63 eV off, against 1.03 eV for predicting no change, but among the metal oxides alone it was hardly better than predicting no change. Barriers for electrons failed the same check (1.6 eV off, no better than no change), and oxynitrides, the interface's own dipole and the other properties are unchecked.", "properties": {"barrier for holes": {"bar": "missed, with an error in a change of 0.63 eV, where 0.5 was allowed and predicting no change gives 1.03", "least_change_taken_as_resolved": "0.65 eV"}}, "failed": {"barrier for electrons": "an error in a change of 1.63 eV, against a bar of 0.50 and 1.60 for predicting no change"}}, "known_limit": "Against 12 measured cases on GaN and SiC, ten of this method's conduction edges were within about 0.8 eV, as often high as low. MgO's was about 3 eV too low, and that of an oxide of Al and Ti 1.5 eV too high. So a change in the barrier for electrons between insulators was no better than predicting none.", "caveats": ["By our own rule, a cell is partly crystallised if its cations' strongest Bragg peak is over half a perfect crystal's. Glassy ones have 0.15 to 0.4 of it, and some lie between.", "The hybrid's gaps of these glasses can miss those of real films by about 2 eV either way. Silica's is 9.9 eV against a measured 8.9 (Afanas'ev and Stesmans, 2000), and MgO's barriers on GaN are 2.3 eV for holes and 0.1 for electrons, against a measured 1.2 and 2.8 (Supardan and colleagues, 2019)."], "quench_ps": 13.8, "partly_crystallised": false, "strongest_bragg_peak_of_the_cations": 0.348, "barriers_ev": {"electrons": 0.468, "holes": 1.581}, "r2scan_gap_at_one_k_point_ev": 2.852, "largest_force_left_ev_angstrom": 0.412, "structure_from_learned_potential": {"lattice_angstrom": [[9.228, 5.328, 0.0], [-9.228, 5.328, 0.0], [0.0, 0.0, 44.158]], "sites_fractional": [["Si", 0.0019, 0.5047, 0.6202], ["Si", 0.172, 0.8373, 0.6204], ["Si", 0.0085, 0.008, 0.6226], ["Si", 0.1693, 0.3391, 0.6194], ["Si", 0.3354, 0.6662, 0.6209], ["Si", 0.3365, 0.172, 0.621], ["Si", 0.4988, 0.5021, 0.6215], ["Si", 0.6657, 0.8363, 0.6216], ["Si", 0.4993, 0.0033, 0.6222], ["Si", 0.6657, 0.3354, 0.6208], ["Si", 0.8395, 0.6721, 0.6233], ["Si", 0.8349, 0.1708, 0.6185], ["C", 0.1695, 0.6688, 0.6065], ["C", 0.3362, 0.0045, 0.6067], ["C", 0.1693, 0.1705, 0.6067], ["C", 0.3358, 0.5034, 0.6054], ["C", 0.5004, 0.8368, 0.6071], ["C", 0.5019, 0.3374, 0.6065], ["C", 0.6698, 0.6701, 0.6087], ["C", 0.8373, 0.0021, 0.6078], ["C", 0.6657, 0.1679, 0.6065], ["C", 0.8338, 0.5035, 0.6071], ["C", 0.0037, 0.8389, 0.6077], ["C", 0.0009, 0.3376, 0.6058], ["Si", 0.1672, 0.6668, 0.5637], ["Si", 0.3341, 0.0008, 0.5638], ["Si", 0.1669, 0.1667, 0.5638], ["Si", 0.3339, 0.5008, 0.5633], ["Si", 0.4998, 0.8339, 0.564], ["Si", 0.5002, 0.3341, 0.5638], ["Si", 0.6673, 0.6671, 0.5646], ["Si", 0.8343, 0.9998, 0.564], ["Si", 0.6657, 0.1665, 0.5636], ["Si", 0.8331, 0.5008, 0.564], ["Si", 0.0004, 0.8346, 0.5643], ["Si", 0.0002, 0.3345, 0.5632], ["C", 0.1667, 0.5, 0.5494], ["C", 0.3333, 0.8333, 0.5494], ["C", 0.1667, 1.0, 0.5494], ["C", 0.3333, 0.3333, 0.5494], ["C", 0.5, 0.6667, 0.5494], ["C", 0.5, 0.1667, 0.5494], ["C", 0.6667, 0.5, 0.5494], ["C", 0.8333, 0.8333, 0.5494], ["C", 0.6667, 1.0, 0.5494], ["C", 0.8333, 0.3333, 0.5494], ["C", 0.0, 0.6667, 0.5494], ["C", 0.0, 0.1667, 0.5494], ["Si", 0.1667, 0.5, 0.5066], ["Si", 0.3333, 0.8333, 0.5066], ["Si", 0.1667, 1.0, 0.5066], ["Si", 0.3333, 0.3333, 0.5066], ["Si", 0.5, 0.6667, 0.5066], ["Si", 0.5, 0.1667, 0.5066], ["Si", 0.6667, 0.5, 0.5066], ["Si", 0.8333, 0.8333, 0.5066], ["Si", 0.6667, 1.0, 0.5066], ["Si", 0.8333, 0.3333, 0.5066], ["Si", 0.0, 0.6667, 0.5066], ["Si", 0.0, 0.1667, 0.5066], ["C", 0.1667, 0.6667, 0.4923], ["C", 0.3333, 0.0, 0.4923], ["C", 0.1667, 0.1667, 0.4923], ["C", 0.3333, 0.5, 0.4923], ["C", 0.5, 0.8333, 0.4923], ["C", 0.5, 0.3333, 0.4923], ["C", 0.6667, 0.6667, 0.4923], ["C", 0.8333, 0.0, 0.4923], ["C", 0.6667, 0.1667, 0.4923], ["C", 0.8333, 0.5, 0.4923], ["C", 0.0, 0.8333, 0.4923], ["C", 0.0, 0.3333, 0.4923], ["Si", 0.1667, 0.6667, 0.4495], ["Si", 0.3333, 0.0, 0.4495], ["Si", 0.1667, 0.1667, 0.4495], ["Si", 0.3333, 0.5, 0.4495], ["Si", 0.5, 0.8333, 0.4495], ["Si", 0.5, 0.3333, 0.4495], ["Si", 0.6667, 0.6667, 0.4495], ["Si", 0.8333, 0.0, 0.4495], ["Si", 0.6667, 0.1667, 0.4495], ["Si", 0.8333, 0.5, 0.4495], ["Si", 0.0, 0.8333, 0.4495], ["Si", 0.0, 0.3333, 0.4495], ["C", 1.0, 0.5, 0.4354], ["C", 0.1667, 0.8333, 0.4354], ["C", 0.0, 0.0, 0.4354], ["C", 0.1667, 0.3333, 0.4354], ["C", 0.3333, 0.6667, 0.4354], ["C", 0.3333, 0.1667, 0.4354], ["C", 0.5, 0.5, 0.4354], ["C", 0.6667, 0.8333, 0.4354], ["C", 0.5, 1.0, 0.4354], ["C", 0.6667, 0.3333, 0.4354], ["C", 0.8333, 0.6667, 0.4354], ["C", 0.8333, 0.1667, 0.4354], ["Si", 1.0, 0.5, 0.3925], ["Si", 0.1667, 0.8333, 0.3925], ["Si", 0.0, 0.0, 0.3925], ["Si", 0.1667, 0.3333, 0.3925], ["Si", 0.3333, 0.6667, 0.3925], ["Si", 0.3333, 0.1667, 0.3925], ["Si", 0.5, 0.5, 0.3925], ["Si", 0.6667, 0.8333, 0.3925], ["Si", 0.5, 1.0, 0.3925], ["Si", 0.6667, 0.3333, 0.3925], ["Si", 0.8333, 0.6667, 0.3925], ["Si", 0.8333, 0.1667, 0.3925], ["C", 0.1667, 0.6667, 0.3782], ["C", 0.3333, 0.0, 0.3782], ["C", 0.1667, 0.1667, 0.3782], ["C", 0.3333, 0.5, 0.3782], ["C", 0.5, 0.8333, 0.3782], ["C", 0.5, 0.3333, 0.3782], ["C", 0.6667, 0.6667, 0.3782], ["C", 0.8333, 0.0, 0.3782], ["C", 0.6667, 0.1667, 0.3782], ["C", 0.8333, 0.5, 0.3782], ["C", 0.0, 0.8333, 0.3782], ["C", 0.0, 0.3333, 0.3782], ["H", 0.1667, 0.6667, 0.354], ["H", 0.3333, 0.0, 0.354], ["H", 0.1667, 0.1667, 0.354], ["H", 0.3333, 0.5, 0.354], ["H", 0.5, 0.8333, 0.354], ["H", 0.5, 0.3333, 0.354], ["H", 0.6667, 0.6667, 0.354], ["H", 0.8333, 0.0, 0.354], ["H", 0.6667, 0.1667, 0.354], ["H", 0.8333, 0.5, 0.354], ["H", 0.0, 0.8333, 0.354], ["H", 0.0, 0.3333, 0.354], ["Si", 0.9926, 0.4973, 0.9973], ["Si", 0.1645, 0.8355, 0.0013], ["Si", 0.9979, 0.0014, 0.9988], ["Si", 0.1632, 0.3338, 0.9999], ["Si", 0.3321, 0.6642, 0.9997], ["Si", 0.3298, 0.1672, 0.0003], ["Si", 0.4971, 0.4973, 0.0036], ["Si", 0.6636, 0.8303, 0.9988], ["Si", 0.4945, 0.0003, 0.0006], ["Si", 0.6606, 0.3356, 0.0015], ["Si", 0.831, 0.6689, 0.9995], ["Si", 0.8263, 0.1704, 0.997], ["C", 0.1624, 0.6649, 0.0129], ["C", 0.3304, 0.0017, 0.0155], ["C", 0.1634, 0.1666, 0.0135], ["C", 0.3297, 0.4979, 0.0153], ["C", 0.4988, 0.8341, 0.0134], ["C", 0.4948, 0.3301, 0.0159], ["C", 0.6649, 0.6669, 0.0149], ["C", 0.83, 0.0019, 0.0118], ["C", 0.6623, 0.1679, 0.0137], ["C", 0.83, 0.5011, 0.0135], ["C", 0.997, 0.835, 0.0141], ["C", 0.9953, 0.3326, 0.0131], ["Si", 0.1656, 0.6658, 0.0563], ["Si", 0.333, 0.0006, 0.0576], ["Si", 0.166, 0.1665, 0.0568], ["Si", 0.3322, 0.4996, 0.0575], ["Si", 0.5, 0.8335, 0.0566], ["Si", 0.4989, 0.3321, 0.058], ["Si", 0.6668, 0.6673, 0.0573], ["Si", 0.8328, 0.0008, 0.0559], ["Si", 0.6663, 0.1669, 0.0568], ["Si", 0.8333, 0.5004, 0.0567], ["Si", 0.9993, 0.8338, 0.0569], ["Si", 0.9989, 0.3332, 0.0562], ["C", 0.1667, 0.5, 0.0712], ["C", 0.3333, 0.8333, 0.0712], ["C", 0.1667, 1.0, 0.0712], ["C", 0.3333, 0.3333, 0.0712], ["C", 0.5, 0.6667, 0.0712], ["C", 0.5, 0.1667, 0.0712], ["C", 0.6667, 0.5, 0.0712], ["C", 0.8333, 0.8333, 0.0712], ["C", 0.6667, 1.0, 0.0712], ["C", 0.8333, 0.3333, 0.0712], ["C", 0.0, 0.6667, 0.0712], ["C", 0.0, 0.1667, 0.0712], ["Si", 0.1667, 0.5, 0.114], ["Si", 0.3333, 0.8333, 0.114], ["Si", 0.1667, 1.0, 0.114], ["Si", 0.3333, 0.3333, 0.114], ["Si", 0.5, 0.6667, 0.114], ["Si", 0.5, 0.1667, 0.114], ["Si", 0.6667, 0.5, 0.114], ["Si", 0.8333, 0.8333, 0.114], ["Si", 0.6667, 1.0, 0.114], ["Si", 0.8333, 0.3333, 0.114], ["Si", 0.0, 0.6667, 0.114], ["Si", 0.0, 0.1667, 0.114], ["C", 0.1667, 0.6667, 0.1283], ["C", 0.3333, 0.0, 0.1283], ["C", 0.1667, 0.1667, 0.1283], ["C", 0.3333, 0.5, 0.1283], ["C", 0.5, 0.8333, 0.1283], ["C", 0.5, 0.3333, 0.1283], ["C", 0.6667, 0.6667, 0.1283], ["C", 0.8333, 0.0, 0.1283], ["C", 0.6667, 0.1667, 0.1283], ["C", 0.8333, 0.5, 0.1283], ["C", 0.0, 0.8333, 0.1283], ["C", 0.0, 0.3333, 0.1283], ["Si", 0.1667, 0.6667, 0.1711], ["Si", 0.3333, 0.0, 0.1711], ["Si", 0.1667, 0.1667, 0.1711], ["Si", 0.3333, 0.5, 0.1711], ["Si", 0.5, 0.8333, 0.1711], ["Si", 0.5, 0.3333, 0.1711], ["Si", 0.6667, 0.6667, 0.1711], ["Si", 0.8333, 0.0, 0.1711], ["Si", 0.6667, 0.1667, 0.1711], ["Si", 0.8333, 0.5, 0.1711], ["Si", 0.0, 0.8333, 0.1711], ["Si", 0.0, 0.3333, 0.1711], ["C", 1.0, 0.5, 0.1852], ["C", 0.1667, 0.8333, 0.1852], ["C", 0.0, 0.0, 0.1852], ["C", 0.1667, 0.3333, 0.1852], ["C", 0.3333, 0.6667, 0.1852], ["C", 0.3333, 0.1667, 0.1852], ["C", 0.5, 0.5, 0.1852], ["C", 0.6667, 0.8333, 0.1852], ["C", 0.5, 1.0, 0.1852], ["C", 0.6667, 0.3333, 0.1852], ["C", 0.8333, 0.6667, 0.1852], ["C", 0.8333, 0.1667, 0.1852], ["Si", 1.0, 0.5, 0.2281], ["Si", 0.1667, 0.8333, 0.2281], ["Si", 0.0, 0.0, 0.2281], ["Si", 0.1667, 0.3333, 0.2281], ["Si", 0.3333, 0.6667, 0.2281], ["Si", 0.3333, 0.1667, 0.2281], ["Si", 0.5, 0.5, 0.2281], ["Si", 0.6667, 0.8333, 0.2281], ["Si", 0.5, 1.0, 0.2281], ["Si", 0.6667, 0.3333, 0.2281], ["Si", 0.8333, 0.6667, 0.2281], ["Si", 0.8333, 0.1667, 0.2281], ["C", 0.1667, 0.6667, 0.2424], ["C", 0.3333, 0.0, 0.2424], ["C", 0.1667, 0.1667, 0.2424], ["C", 0.3333, 0.5, 0.2424], ["C", 0.5, 0.8333, 0.2424], ["C", 0.5, 0.3333, 0.2424], ["C", 0.6667, 0.6667, 0.2424], ["C", 0.8333, 0.0, 0.2424], ["C", 0.6667, 0.1667, 0.2424], ["C", 0.8333, 0.5, 0.2424], ["C", 0.0, 0.8333, 0.2424], ["C", 0.0, 0.3333, 0.2424], ["H", 0.1667, 0.6667, 0.2666], ["H", 0.3333, 0.0, 0.2666], ["H", 0.1667, 0.1667, 0.2666], ["H", 0.3333, 0.5, 0.2666], ["H", 0.5, 0.8333, 0.2666], ["H", 0.5, 0.3333, 0.2666], ["H", 0.6667, 0.6667, 0.2666], ["H", 0.8333, 0.0, 0.2666], ["H", 0.6667, 0.1667, 0.2666], ["H", 0.8333, 0.5, 0.2666], ["H", 0.0, 0.8333, 0.2666], ["H", 0.0, 0.3333, 0.2666], ["O", 0.5645, 0.0105, 0.887], ["Zr", 0.6803, 0.9263, 0.8724], ["Zr", 0.6602, 0.3842, 0.8103], ["O", 0.1621, 0.3322, 0.9624], ["Zr", 0.7998, 0.3366, 0.9309], ["O", 0.3015, 0.5506, 0.8203], ["Zr", 0.2423, 0.2258, 0.7968], ["N", 0.4311, 0.6382, 0.7229], ["O", 0.8355, 0.1761, 0.656], ["O", 0.0014, 0.7862, 0.8402], ["O", 0.1425, 0.6404, 0.8441], ["O", 0.21, 0.0249, 0.7078], ["O", 0.6644, 0.8101, 0.9616], ["Si", 0.2627, 0.6148, 0.7312], ["Zr", 0.2198, 0.5023, 0.866], ["O", 0.2726, 0.3607, 0.7608], ["O", 0.6614, 0.3223, 0.6582], ["O", 0.3814, 0.8837, 0.7837], ["Si", 0.4934, 0.3283, 0.9438], ["O", 0.8575, 0.5904, 0.7963], ["O", 0.1123, 0.1095, 0.8308], ["Zr", 0.2378, 0.6881, 0.8041], ["N", 0.6421, 0.3996, 0.7641], ["Si", 0.3273, 0.9944, 0.9484], ["O", 0.2999, 0.0782, 0.7837], ["N", 0.7176, 0.9843, 0.7752], ["O", 0.037, 0.1735, 0.7801], ["O", 0.672, 0.7709, 0.9049], ["O", 0.8692, 0.3034, 0.7654], ["Zr", 0.831, 0.5666, 0.7488], ["O", 0.8771, 0.2055, 0.7137], ["O", 0.844, 0.9208, 0.8487], ["Zr", 0.6768, 0.1335, 0.7507], ["O", 0.5442, 0.6548, 0.781], ["N", 0.9762, 0.4819, 0.9584], ["O", 0.4396, 0.3503, 0.7123], ["O", 0.1771, 0.8313, 0.6572], ["O", 0.5, 0.4781, 0.9668], ["O", 0.8974, 0.8571, 0.7911], ["Si", 0.4087, 0.0305, 0.802], ["O", 0.3457, 0.6252, 0.9035], ["N", 0.2559, 0.7586, 0.7159], ["Si", 0.9654, 0.7632, 0.8041], ["O", 0.481, 0.496, 0.658], ["O", 0.1411, 0.2251, 0.7084], ["O", 0.4384, 0.0483, 0.7311], ["O", 0.7739, 0.4956, 0.8998], ["O", 0.3083, 0.9528, 0.9138], ["O", 0.7807, 0.1182, 0.8406], ["Zr", 0.4472, 0.8272, 0.6892], ["O", 0.6611, 0.2508, 0.7121], ["Zr", 0.5175, 0.6034, 0.8261], ["Zr", 0.8039, 0.0133, 0.6869], ["Zr", 0.6549, 0.8074, 0.7476], ["O", 0.1498, 0.352, 0.9057], ["Zr", 0.045, 0.3066, 0.7454], ["O", 0.8048, 0.1854, 0.9605], ["O", 0.0138, 0.7698, 0.7287], ["O", 0.3444, 0.6629, 0.6583], ["O", 0.491, 0.0014, 0.6603], ["O", 0.2241, 0.1231, 0.8909], ["O", 0.0643, 0.5478, 0.897], ["O", 0.41, 0.4738, 0.8626], ["Zr", 0.1398, 0.1821, 0.9255], ["O", 0.9108, 0.5072, 0.7131], ["O", 0.3543, 0.982, 0.8365], ["O", 0.8318, 0.4025, 0.8436], ["Zr", 0.9519, 0.6097, 0.8719], ["Zr", 0.832, 0.3359, 0.6846], ["Zr", 0.0387, 0.9725, 0.8671], ["Si", 0.8696, 0.2786, 0.8565], ["Zr", 0.1604, 0.5119, 0.9354], ["O", 0.1814, 0.8652, 0.9646], ["O", 0.5751, 0.1571, 0.7964], ["Zr", 0.4288, 0.0753, 0.8791], ["O", 0.1807, 0.5679, 0.7648], ["N", 0.3391, 0.1681, 0.9588], ["Zr", 0.8577, 0.8311, 0.9312], ["O", 0.6596, 0.8512, 0.6589], ["O", 0.9952, 0.5084, 0.6578], ["O", 0.7056, 0.6473, 0.7362], ["O", 0.4556, 0.3878, 0.8037], ["O", 0.3413, 0.1765, 0.6577], ["N", 0.6332, 0.9429, 0.7159], ["O", 0.1556, 0.4669, 0.7122], ["Zr", 0.227, 0.9013, 0.7439], ["O", 0.0156, 0.0234, 0.6615], ["O", 0.867, 0.6818, 0.6602], ["Zr", 0.4925, 0.6396, 0.934], ["Zr", 0.0306, 0.6969, 0.6868], ["O", 0.9665, 0.7883, 0.8978], ["Zr", 0.8716, 0.0307, 0.8067], ["Zr", 0.5705, 0.427, 0.8793], ["O", 0.8365, 0.6863, 0.9627], ["Zr", 0.4962, 0.4687, 0.7538], ["O", 0.0021, 0.0058, 0.9608], ["O", 0.9246, 0.9643, 0.7143], ["O", 0.4591, 0.4272, 0.9182], ["O", 0.8336, 0.2576, 0.8928], ["O", 0.472, 0.0032, 0.9637], ["O", 0.5273, 0.2642, 0.8519], ["Si", 0.0842, 0.0606, 0.6978], ["O", 0.1108, 0.7857, 0.7864], ["O", 0.5391, 0.2522, 0.9138], ["N", 0.3399, 0.6467, 0.9619], ["O", 0.6429, 0.344, 0.9634], ["Zr", 0.4585, 0.184, 0.6948], ["O", 0.6764, 0.5555, 0.8417], ["O", 0.0381, 0.3339, 0.8496], ["Zr", 0.3192, 0.4318, 0.6884], ["O", 0.5448, 0.7892, 0.8438], ["O", 0.1715, 0.3477, 0.6557], ["O", 0.9495, 0.0288, 0.9046]]}, "structure_after_r2scan": {"lattice_angstrom": [[9.228, 5.328, 0.0], [-9.228, 5.328, 0.0], [0.0, 0.0, 44.158]], "sites_fractional": [["Si", 0.9999, 0.5005, 0.6207], ["Si", 0.1705, 0.834, 0.6205], ["Si", 0.0074, 0.0049, 0.6213], ["Si", 0.1703, 0.3394, 0.6199], ["Si", 0.3361, 0.6667, 0.6213], ["Si", 0.3353, 0.1695, 0.6202], ["Si", 0.4996, 0.5009, 0.6211], ["Si", 0.6674, 0.8341, 0.6208], ["Si", 0.499, 0.0005, 0.6217], ["Si", 0.6656, 0.3321, 0.6212], ["Si", 0.8381, 0.6692, 0.6225], ["Si", 0.8341, 0.1676, 0.6192], ["C", 0.168, 0.6659, 0.6068], ["C", 0.3348, 0.0016, 0.6065], ["C", 0.1689, 0.1702, 0.6066], ["C", 0.3363, 0.5032, 0.6055], ["C", 0.5011, 0.8353, 0.6069], ["C", 0.5022, 0.3353, 0.6066], ["C", 0.6697, 0.6677, 0.6079], ["C", 0.8376, 0.0012, 0.6071], ["C", 0.6662, 0.166, 0.6067], ["C", 0.8329, 0.5003, 0.6072], ["C", 0.0034, 0.8367, 0.6073], ["C", 0.0004, 0.3348, 0.6063], ["Si", 0.1669, 0.6661, 0.5639], ["Si", 0.3337, 0.0001, 0.5638], ["Si", 0.1669, 0.167, 0.5637], ["Si", 0.334, 0.5008, 0.5635], ["Si", 0.4998, 0.8336, 0.564], ["Si", 0.5006, 0.3338, 0.5638], ["Si", 0.6672, 0.6665, 0.5643], ["Si", 0.8343, 1.0, 0.5638], ["Si", 0.6659, 0.1662, 0.5637], ["Si", 0.8328, 0.5, 0.5641], ["Si", 0.0004, 0.834, 0.5641], ["Si", 0.0001, 0.3339, 0.5635], ["C", 0.1667, 0.5, 0.5494], ["C", 0.3333, 0.8333, 0.5494], ["C", 0.1667, 1.0, 0.5494], ["C", 0.3333, 0.3333, 0.5494], ["C", 0.5, 0.6667, 0.5494], ["C", 0.5, 0.1667, 0.5494], ["C", 0.6667, 0.5, 0.5494], ["C", 0.8333, 0.8333, 0.5494], ["C", 0.6667, 1.0, 0.5494], ["C", 0.8333, 0.3333, 0.5494], ["C", 0.0, 0.6667, 0.5494], ["C", 0.0, 0.1667, 0.5494], ["Si", 0.1667, 0.5, 0.5066], ["Si", 0.3333, 0.8333, 0.5066], ["Si", 0.1667, 1.0, 0.5066], ["Si", 0.3333, 0.3333, 0.5066], ["Si", 0.5, 0.6667, 0.5066], ["Si", 0.5, 0.1667, 0.5066], ["Si", 0.6667, 0.5, 0.5066], ["Si", 0.8333, 0.8333, 0.5066], ["Si", 0.6667, 1.0, 0.5066], ["Si", 0.8333, 0.3333, 0.5066], ["Si", 0.0, 0.6667, 0.5066], ["Si", 0.0, 0.1667, 0.5066], ["C", 0.1667, 0.6667, 0.4923], ["C", 0.3333, 0.0, 0.4923], ["C", 0.1667, 0.1667, 0.4923], ["C", 0.3333, 0.5, 0.4923], ["C", 0.5, 0.8333, 0.4923], ["C", 0.5, 0.3333, 0.4923], ["C", 0.6667, 0.6667, 0.4923], ["C", 0.8333, 0.0, 0.4923], ["C", 0.6667, 0.1667, 0.4923], ["C", 0.8333, 0.5, 0.4923], ["C", 0.0, 0.8333, 0.4923], ["C", 0.0, 0.3333, 0.4923], ["Si", 0.1667, 0.6667, 0.4495], ["Si", 0.3333, 0.0, 0.4495], ["Si", 0.1667, 0.1667, 0.4495], ["Si", 0.3333, 0.5, 0.4495], ["Si", 0.5, 0.8333, 0.4495], ["Si", 0.5, 0.3333, 0.4495], ["Si", 0.6667, 0.6667, 0.4495], ["Si", 0.8333, 0.0, 0.4495], ["Si", 0.6667, 0.1667, 0.4495], ["Si", 0.8333, 0.5, 0.4495], ["Si", 0.0, 0.8333, 0.4495], ["Si", 0.0, 0.3333, 0.4495], ["C", 1.0, 0.5, 0.4354], ["C", 0.1667, 0.8333, 0.4354], ["C", 0.0, 0.0, 0.4354], ["C", 0.1667, 0.3333, 0.4354], ["C", 0.3333, 0.6667, 0.4354], ["C", 0.3333, 0.1667, 0.4354], ["C", 0.5, 0.5, 0.4354], ["C", 0.6667, 0.8333, 0.4354], ["C", 0.5, 1.0, 0.4354], ["C", 0.6667, 0.3333, 0.4354], ["C", 0.8333, 0.6667, 0.4354], ["C", 0.8333, 0.1667, 0.4354], ["Si", 1.0, 0.5, 0.3925], ["Si", 0.1667, 0.8333, 0.3925], ["Si", 0.0, 0.0, 0.3925], ["Si", 0.1667, 0.3333, 0.3925], ["Si", 0.3333, 0.6667, 0.3925], ["Si", 0.3333, 0.1667, 0.3925], ["Si", 0.5, 0.5, 0.3925], ["Si", 0.6667, 0.8333, 0.3925], ["Si", 0.5, 1.0, 0.3925], ["Si", 0.6667, 0.3333, 0.3925], ["Si", 0.8333, 0.6667, 0.3925], ["Si", 0.8333, 0.1667, 0.3925], ["C", 0.1667, 0.6667, 0.3782], ["C", 0.3333, 0.0, 0.3782], ["C", 0.1667, 0.1667, 0.3782], ["C", 0.3333, 0.5, 0.3782], ["C", 0.5, 0.8333, 0.3782], ["C", 0.5, 0.3333, 0.3782], ["C", 0.6667, 0.6667, 0.3782], ["C", 0.8333, 0.0, 0.3782], ["C", 0.6667, 0.1667, 0.3782], ["C", 0.8333, 0.5, 0.3782], ["C", 0.0, 0.8333, 0.3782], ["C", 0.0, 0.3333, 0.3782], ["H", 0.1667, 0.6667, 0.354], ["H", 0.3333, 0.0, 0.354], ["H", 0.1667, 0.1667, 0.354], ["H", 0.3333, 0.5, 0.354], ["H", 0.5, 0.8333, 0.354], ["H", 0.5, 0.3333, 0.354], ["H", 0.6667, 0.6667, 0.354], ["H", 0.8333, 0.0, 0.354], ["H", 0.6667, 0.1667, 0.354], ["H", 0.8333, 0.5, 0.354], ["H", 0.0, 0.8333, 0.354], ["H", 0.0, 0.3333, 0.354], ["Si", 0.9928, 0.4943, 0.9971], ["Si", 0.1657, 0.8342, 0.0], ["Si", 0.997, 0.998, 0.9993], ["Si", 0.1632, 0.332, 0.0006], ["Si", 0.334, 0.6628, 0.9989], ["Si", 0.331, 0.1647, 0.9997], ["Si", 0.4966, 0.4943, 0.0029], ["Si", 0.6642, 0.8278, 0.9985], ["Si", 0.4947, 0.9978, 0.9998], ["Si", 0.6615, 0.3334, 0.0009], ["Si", 0.8307, 0.6648, 0.0], ["Si", 0.8271, 0.1673, 0.997], ["C", 0.1635, 0.664, 0.012], ["C", 0.3307, 0.9992, 0.0149], ["C", 0.1642, 0.1644, 0.0133], ["C", 0.3304, 0.4966, 0.0152], ["C", 0.4997, 0.8329, 0.013], ["C", 0.4957, 0.3282, 0.0155], ["C", 0.6643, 0.664, 0.0147], ["C", 0.8299, 0.9995, 0.0119], ["C", 0.6623, 0.1656, 0.0132], ["C", 0.8303, 0.4981, 0.0136], ["C", 0.998, 0.8323, 0.0138], ["C", 0.9953, 0.3304, 0.0134], ["Si", 0.1658, 0.6657, 0.0559], ["Si", 0.333, 0.0001, 0.0572], ["Si", 0.1663, 0.166, 0.0567], ["Si", 0.3325, 0.4995, 0.0573], ["Si", 0.5001, 0.8332, 0.0564], ["Si", 0.499, 0.3317, 0.0577], ["Si", 0.6665, 0.6666, 0.0571], ["Si", 0.8325, 0.0002, 0.056], ["Si", 0.6661, 0.1664, 0.0565], ["Si", 0.8332, 0.4996, 0.0567], ["Si", 0.9997, 0.8332, 0.0568], ["Si", 0.9987, 0.3328, 0.0563], ["C", 0.1667, 0.5, 0.0712], ["C", 0.3333, 0.8333, 0.0712], ["C", 0.1667, 1.0, 0.0712], ["C", 0.3333, 0.3333, 0.0712], ["C", 0.5, 0.6667, 0.0712], ["C", 0.5, 0.1667, 0.0712], ["C", 0.6667, 0.5, 0.0712], ["C", 0.8333, 0.8333, 0.0712], ["C", 0.6667, 1.0, 0.0712], ["C", 0.8333, 0.3333, 0.0712], ["C", 0.0, 0.6667, 0.0712], ["C", 0.0, 0.1667, 0.0712], ["Si", 0.1667, 0.5, 0.114], ["Si", 0.3333, 0.8333, 0.114], ["Si", 0.1667, 1.0, 0.114], ["Si", 0.3333, 0.3333, 0.114], ["Si", 0.5, 0.6667, 0.114], ["Si", 0.5, 0.1667, 0.114], ["Si", 0.6667, 0.5, 0.114], ["Si", 0.8333, 0.8333, 0.114], ["Si", 0.6667, 1.0, 0.114], ["Si", 0.8333, 0.3333, 0.114], ["Si", 0.0, 0.6667, 0.114], ["Si", 0.0, 0.1667, 0.114], ["C", 0.1667, 0.6667, 0.1283], ["C", 0.3333, 0.0, 0.1283], ["C", 0.1667, 0.1667, 0.1283], ["C", 0.3333, 0.5, 0.1283], ["C", 0.5, 0.8333, 0.1283], ["C", 0.5, 0.3333, 0.1283], ["C", 0.6667, 0.6667, 0.1283], ["C", 0.8333, 0.0, 0.1283], ["C", 0.6667, 0.1667, 0.1283], ["C", 0.8333, 0.5, 0.1283], ["C", 0.0, 0.8333, 0.1283], ["C", 0.0, 0.3333, 0.1283], ["Si", 0.1667, 0.6667, 0.1711], ["Si", 0.3333, 0.0, 0.1711], ["Si", 0.1667, 0.1667, 0.1711], ["Si", 0.3333, 0.5, 0.1711], ["Si", 0.5, 0.8333, 0.1711], ["Si", 0.5, 0.3333, 0.1711], ["Si", 0.6667, 0.6667, 0.1711], ["Si", 0.8333, 0.0, 0.1711], ["Si", 0.6667, 0.1667, 0.1711], ["Si", 0.8333, 0.5, 0.1711], ["Si", 0.0, 0.8333, 0.1711], ["Si", 0.0, 0.3333, 0.1711], ["C", 1.0, 0.5, 0.1852], ["C", 0.1667, 0.8333, 0.1852], ["C", 0.0, 0.0, 0.1852], ["C", 0.1667, 0.3333, 0.1852], ["C", 0.3333, 0.6667, 0.1852], ["C", 0.3333, 0.1667, 0.1852], ["C", 0.5, 0.5, 0.1852], ["C", 0.6667, 0.8333, 0.1852], ["C", 0.5, 1.0, 0.1852], ["C", 0.6667, 0.3333, 0.1852], ["C", 0.8333, 0.6667, 0.1852], ["C", 0.8333, 0.1667, 0.1852], ["Si", 1.0, 0.5, 0.2281], ["Si", 0.1667, 0.8333, 0.2281], ["Si", 0.0, 0.0, 0.2281], ["Si", 0.1667, 0.3333, 0.2281], ["Si", 0.3333, 0.6667, 0.2281], ["Si", 0.3333, 0.1667, 0.2281], ["Si", 0.5, 0.5, 0.2281], ["Si", 0.6667, 0.8333, 0.2281], ["Si", 0.5, 1.0, 0.2281], ["Si", 0.6667, 0.3333, 0.2281], ["Si", 0.8333, 0.6667, 0.2281], ["Si", 0.8333, 0.1667, 0.2281], ["C", 0.1667, 0.6667, 0.2424], ["C", 0.3333, 0.0, 0.2424], ["C", 0.1667, 0.1667, 0.2424], ["C", 0.3333, 0.5, 0.2424], ["C", 0.5, 0.8333, 0.2424], ["C", 0.5, 0.3333, 0.2424], ["C", 0.6667, 0.6667, 0.2424], ["C", 0.8333, 0.0, 0.2424], ["C", 0.6667, 0.1667, 0.2424], ["C", 0.8333, 0.5, 0.2424], ["C", 0.0, 0.8333, 0.2424], ["C", 0.0, 0.3333, 0.2424], ["H", 0.1667, 0.6667, 0.2666], ["H", 0.3333, 0.0, 0.2666], ["H", 0.1667, 0.1667, 0.2666], ["H", 0.3333, 0.5, 0.2666], ["H", 0.5, 0.8333, 0.2666], ["H", 0.5, 0.3333, 0.2666], ["H", 0.6667, 0.6667, 0.2666], ["H", 0.8333, 0.0, 0.2666], ["H", 0.6667, 0.1667, 0.2666], ["H", 0.8333, 0.5, 0.2666], ["H", 0.0, 0.8333, 0.2666], ["H", 0.0, 0.3333, 0.2666], ["O", 0.5753, 0.9754, 0.8852], ["Zr", 0.7347, 0.9375, 0.8741], ["Zr", 0.6763, 0.37, 0.8099], ["O", 0.161, 0.332, 0.9632], ["Zr", 0.804, 0.3297, 0.9302], ["O", 0.3433, 0.6014, 0.8259], ["Zr", 0.2565, 0.194, 0.8004], ["N", 0.409, 0.6237, 0.7219], ["O", 0.8324, 0.168, 0.6569], ["O", 0.0014, 0.7775, 0.8414], ["O", 0.1317, 0.6228, 0.8442], ["O", 0.2141, 0.0167, 0.7061], ["O", 0.6671, 0.8064, 0.9613], ["Si", 0.2392, 0.5898, 0.734], ["Zr", 0.2264, 0.4992, 0.8661], ["O", 0.2711, 0.3302, 0.7622], ["O", 0.6608, 0.3148, 0.6589], ["O", 0.3828, 0.8714, 0.7752], ["Si", 0.4961, 0.3186, 0.9426], ["O", 0.873, 0.5784, 0.7972], ["O", 0.2113, 0.0879, 0.8379], ["Zr", 0.2478, 0.7025, 0.8067], ["N", 0.6644, 0.394, 0.7635], ["Si", 0.3304, 0.9936, 0.9466], ["O", 0.3283, 0.0735, 0.7794], ["N", 0.6811, 0.9322, 0.7745], ["O", 0.0537, 0.1065, 0.7822], ["O", 0.6826, 0.7571, 0.9047], ["O", 0.8862, 0.2077, 0.7727], ["Zr", 0.8389, 0.5836, 0.7498], ["O", 0.8711, 0.1903, 0.7152], ["O", 0.9141, 0.982, 0.8468], ["Zr", 0.6929, 0.102, 0.749], ["O", 0.5251, 0.6114, 0.7801], ["N", 0.9764, 0.4758, 0.958], ["O", 0.4455, 0.3391, 0.7114], ["O", 0.1727, 0.8247, 0.6574], ["O", 0.4967, 0.4716, 0.9661], ["O", 0.8674, 0.8203, 0.7932], ["Si", 0.4296, 0.0146, 0.7965], ["O", 0.3539, 0.6169, 0.9025], ["N", 0.2218, 0.7227, 0.7158], ["Si", 0.9631, 0.7536, 0.8055], ["O", 0.4844, 0.4956, 0.6578], ["O", 0.1621, 0.2241, 0.7044], ["O", 0.4224, 0.9958, 0.7198], ["O", 0.7752, 0.4781, 0.8991], ["O", 0.3188, 0.9522, 0.9112], ["O", 0.7813, 0.1134, 0.8387], ["Zr", 0.4268, 0.8269, 0.6919], ["O", 0.6524, 0.2257, 0.7134], ["Zr", 0.5356, 0.5968, 0.8256], ["Zr", 0.8037, 0.0006, 0.6865], ["Zr", 0.6119, 0.7627, 0.7456], ["O", 0.1506, 0.3504, 0.9064], ["Zr", 0.0603, 0.2428, 0.745], ["O", 0.8097, 0.1789, 0.9601], ["O", 0.0068, 0.7712, 0.7267], ["O", 0.3454, 0.6697, 0.6585], ["O", 0.4895, 0.9998, 0.6596], ["O", 0.216, 0.1232, 0.898], ["O", 0.0685, 0.5419, 0.8972], ["O", 0.4141, 0.4553, 0.8599], ["Zr", 0.1196, 0.1751, 0.9279], ["O", 0.895, 0.4993, 0.7144], ["O", 0.3802, 0.9396, 0.8302], ["O", 0.8441, 0.3929, 0.8431], ["Zr", 0.9528, 0.5993, 0.8716], ["Zr", 0.8277, 0.3247, 0.6873], ["Zr", 0.0637, 0.9695, 0.8698], ["Si", 0.8803, 0.269, 0.8555], ["Zr", 0.1644, 0.5113, 0.9357], ["O", 0.1838, 0.8642, 0.9629], ["O", 0.5947, 0.1433, 0.7919], ["Zr", 0.4499, 0.0461, 0.8756], ["O", 0.191, 0.5738, 0.7696], ["N", 0.3426, 0.164, 0.9584], ["Zr", 0.8615, 0.8177, 0.9319], ["O", 0.6707, 0.845, 0.6577], ["O", 0.9879, 0.4972, 0.6585], ["O", 0.6894, 0.628, 0.7347], ["O", 0.4706, 0.3639, 0.8033], ["O", 0.3354, 0.1712, 0.657], ["N", 0.6311, 0.9243, 0.7145], ["O", 0.1335, 0.4311, 0.7193], ["Zr", 0.2203, 0.8863, 0.742], ["O", 0.014, 0.0152, 0.6603], ["O", 0.8633, 0.6765, 0.6593], ["Zr", 0.5, 0.6351, 0.9336], ["Zr", 0.0222, 0.6834, 0.6859], ["O", 0.9762, 0.7819, 0.8988], ["Zr", 0.8512, 0.0156, 0.8027], ["Zr", 0.5679, 0.401, 0.8778], ["O", 0.8349, 0.6737, 0.9631], ["Zr", 0.4982, 0.4321, 0.7545], ["O", 0.998, 0.9972, 0.9614], ["O", 0.9478, 0.9875, 0.7153], ["O", 0.4787, 0.4266, 0.917], ["O", 0.8386, 0.2421, 0.8919], ["O", 0.472, 0.9983, 0.9626], ["O", 0.5403, 0.2353, 0.8512], ["Si", 0.0956, 0.0575, 0.6944], ["O", 0.112, 0.7955, 0.7864], ["O", 0.5402, 0.2358, 0.913], ["N", 0.3459, 0.6464, 0.9609], ["O", 0.6463, 0.3407, 0.9624], ["Zr", 0.4594, 0.1686, 0.6917], ["O", 0.6847, 0.5319, 0.8419], ["O", 0.0503, 0.3228, 0.8491], ["Zr", 0.3289, 0.4349, 0.6884], ["O", 0.6397, 0.7986, 0.841], ["O", 0.1764, 0.3563, 0.6562], ["O", 0.9334, 0.0127, 0.9048]]}, "definitions": "The barrier for holes is the channel's valence edge less the insulator's, and that for electrons is the insulator's conduction edge less the channel's. By our own rule, the glass's valence edge passes over one filled level for every 20 anions, which in oxides usually puts it 0.2 to 0.7 eV under the highest, and with nitrogen can put it further. Its conduction edge passes over up to as many empty levels that are spread over fewer than ten atoms.", "run_times": ["r²SCAN and HSE06 on the channel's crystal (8 atoms): 8 s on 16 vCPUs (Intel Xeon).", "melt, quench and vibrations of the glass with PET-MAD, 6 runs (102 atoms): 1,343 to 1,429 s each on 4 vCPUs (AMD EPYC).", "r²SCAN relaxation of the glass in the DFT code, 6 runs (102 atoms): 193 to 798 s each on 16 vCPUs (AMD EPYC, Intel Xeon).", "levels of the glass in the DFT code, once with HSE06 and twice with dielectric-dependent PBE0, 6 runs (102 atoms): 221 to 523 s each on 16 vCPUs (AMD EPYC, Intel Xeon).", "melt and quench of the insulator on the channel with PET-MAD, 10 runs (281 atoms): 931 to 1,054 s each on 16 vCPUs (AMD EPYC, Intel Xeon).", "r²SCAN relaxation of the stack in the DFT code, 10 runs (377 atoms): 190 to 599 s each on 16 vCPUs (Intel Xeon)."]}